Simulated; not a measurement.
{"formula": "NaRaBO3", "space_group": "C2/m", "property": "electric field gradients and quadrupole couplings", "method": {"name": "r²SCAN", "program": "dft", "known_error": "In our tests on 74 crystals, 83 quadrupole couplings of various elements lay typically 10% from the measured ones, and within 25% four times in five, though small ones can be far off."}, "notes": ["The gradients are for atoms at rest. Vzz is the tensor's principal value of largest size. A coupling is the size of eQVzz/h, for the isotope's tabulated quadrupole moment Q (Stone, IAEA, INDC(NDS)-0833, 2021). A site's number counts its element's sites in the structure's order.", "We haven't compared a gradient at Ra with measurement, so the known error doesn't cover it.", "The values leave out spin–orbit coupling.", "The remaining notes are on the crystal's structure and ground state.", "Nearly all the compounds of Ra from which the hull is built are copies of like elements' compounds, so a missing competing phase is likelier than usual.", "The gap in r²SCAN is typically 20 to 30% too narrow, by our tests."], "values": {"sites": {"Na1": {"Vzz_1e21_V_per_m2": -0.48, "asymmetry": 0.63, "isotope": "23Na", "quadrupole_coupling_size_MHz": 1.2, "highest_NQR_line_MHz": 0.641}, "Na2": {"Vzz_1e21_V_per_m2": 0.6, "asymmetry": 0.76, "isotope": "23Na", "quadrupole_coupling_size_MHz": 1.52, "highest_NQR_line_MHz": 0.827}, "Ra": {"Vzz_1e21_V_per_m2": 40.8, "asymmetry": 0.08}, "B": {"Vzz_1e21_V_per_m2": 2.64, "asymmetry": 0.0, "Vzz_axis": "at 90° to its shortest bond (to O)", "isotope": "11B", "quadrupole_coupling_size_MHz": 2.59, "highest_NQR_line_MHz": 1.29}, "O1": {"Vzz_1e21_V_per_m2": -6.57, "asymmetry": 0.49, "isotope": "17O", "quadrupole_coupling_size_MHz": 4.06, "highest_NQR_line_MHz": 1.17}, "O2": {"Vzz_1e21_V_per_m2": -7.08, "asymmetry": 0.3, "isotope": "17O", "quadrupole_coupling_size_MHz": 4.38, "highest_NQR_line_MHz": 1.29}}}, "structure": {"cell": {"a": 9.785, "b": 5.669, "c": 6.211, "beta": 97.1}, "sites": [["Na", "2a", 0, 0, 0], ["Na", "2c", 0, 0, 0.5], ["Ra", "4i", 0.3345, 0, 0.2536], ["B", "4i", 0.3313, 0, 0.7487], ["O", "4i", 0.1989, 0, 0.8077], ["O", "8j", 0.1022, 0.2888, 0.282]], "relaxed_in": "r²SCAN", "starting_structure": "a guess, made by putting other elements into another crystal's structure, with its cell estimated from like compounds, by learned potentials and a fit to DFT's volumes"}, "ground_state": {"method": "r²SCAN", "program": "dft", "energy_above_hull_meV_per_atom": 0, "magnetic_order": "none"}, "notes_on_the_results": {"notes": ["By Löwdin's projections, B's p orbital along the axis of Vzz holds 0.60 electrons, and the two across it 0.65 each on average. These counts move charge from anions to cations, so they compare only between sites with like neighbours, and to about 0.03 electron. In our tests an imbalance of under 0.2 electron followed the gradient poorly."]}, "run_times": {"this_property": ["r²SCAN single point with electric field gradients (12 atoms, 245 k-points): 29 s on 4 vCPUs (Intel Xeon).", "r²SCAN single point (12 atoms, 245 k-points): 35 s on 4 vCPUs (Intel Xeon).", "Together these used 4.3 vCPU-minutes."]}}